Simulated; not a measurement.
{"film": "amorphous InGaZnO₄ (cooled at 3 K/ps)", "defect": "one F in place of an O", "series": "F atoms in place of O in amorphous InGaZnO₄ (cooled at 3 K/ps), from site to site", "method": "Plane-wave PAW DFT in our DFT code, at the one k-point (¼, ¼, ¼) and at the film's own fixed lattice. r²SCAN found the structures, with the middle of a smooth cutoff at 330 eV in the searches and then at 540 eV. HSE06, DD-PBE0 and HISS are single points at those structures, at 510 eV. DD-PBE0 has 1/ε∞ = 0.275 of exact exchange, by the film's calculated ε∞, and HISS is a double range-separated hybrid. An even number of electrons was relaxed without spin, and then tested for a lower magnetic state in r²SCAN, but not in the hybrids. \"HSE06, relaxed\" is no single point, but has each structure converged again in HSE06. At each charge DFT relaxed starting structures about the site. Where a first round of those gave a form of the wanted sort, with an even number of electrons, a learned potential proposed more. The lowest form of that sort was taken, which needn't be the lowest in the cell. Where hops were searched, it then settled, step by step, into any lower minimum that it reaches with its charge kept, either over less than 0.2 eV or, if that minimum is no hop away, by a way no higher than its lowest hop. The film wasn't annealed about it. At +1 it's the ion F⁻ at the chosen O's site, or within 2.5 Å of it. At −1, r²SCAN searched for a form that traps two further electrons on metals, of which one lies within 4.2 Å of that site or of the ion. Where there is none, or the level (+1/−1) lies over the conduction edge, it's a shallow donor as far as this search shows, and any such trap is at most metastable. Its starts had the ion at or beside its site, so that form and level are for an ion that has had no time to diffuse away. Parting into a neutral vacancy and a distant ion is often lower, and is estimated apart, where both were calculated. That adds the vacancy's formation energy to that of the added ion that is its cell's lowest in r²SCAN, with no interaction or barrier. Charge 0 wasn't searched, since all three traps of one electron that we tested gave it to the band in a larger cell. A formation energy has the Fermi level at the same method's conduction edge, counts F from ½F₂ and O from ½O₂ at rest, and has Kumagai and Oba's correction for a charge's images. A level (q/q′) is the Fermi level at which those charges' lowest forms tie. Unless they say otherwise, levels are counted from the same method's conduction edge in the perfect cell, with its atoms at rest, so a positive one is in the band. The valence edge is that cell's highest filled level, and a level under it means that the holes would rather be in the band. Two charges' forms may lie at different places, and what is calculated from both then includes the energy of that move. The edges are from a 2×2×2 mesh through Γ. Electrons that spread over more than a quarter of the atoms are the band's, and give no value. Atoms' charges and spins, lengths and harmonic wavenumbers are r²SCAN's, the last with all but the defect's own atoms held. A free energy adds the ideal gases, those atoms' modes and an O₂'s spin states, less the chosen O's three modes for each O of the film that those atoms include or replace, and no other change in the film's vibrations or edges. To see whether the glass itself had relaxed, each of r²SCAN's forms was undone and relaxed, which can miss a gain. A form one hop away wasn't, and may include one. It's the end of a hop that was recorded, and others may end lower. In, Ga and Zn count as bonded to O, F or N within 2.65, 2.35 and 2.5 Å, and to Cl within 0.35 more. Two anions are bonded within 2.1 Å, or 2.3 with Cl. A metal's count of O leaves out an added O₂. Its bond to O is broken or made if it passes that length by 0.15 Å on both sides. Coordinates are in Å from the middle of the defect's anions, or from the O that has most of a lone hole, as are a form's distances to the chosen site and to other forms. The film's change leaves out any atom that is added or taken out, with its bonds.", "film's_making": "The film is modelled by 8 cubic, periodic and stoichiometric cells of 168 atoms, with no surface and no hydrogen of their own. A learned potential cooled each from a melt, at 3 K/ps from 1,900 to 700 K, at no pressure. r²SCAN relaxed the cells to zero pressure, though a cube keeps a shear stress of about 1 GPa, and aged them: it put a vacancy (neutral, and +2) or a proton at each O, or a hydride beside each metal atom, relaxed, undid that and relaxed again, and kept any form that was over 0.04 eV lower with no O–O or metal–metal bond. A wider search can still find lower ones. A sputtered or ALD film isn't made so, and its structure may differ.", "known_errors": "At 30 sites of ten such defects in three compositions, r²SCAN's search was repeated with up to twice the starts and other random shakes. Of their 55 forms, 51 kept their energy within 0.05 eV. The other four differed by 0.3 to 0.5 eV (20 to 35% of r²SCAN's mean gap), two each way, so a search can miss a lower form. The two that fell were among the five traps beside F or Cl, so the level (+1/−1) may well be too high, there by 0.15 eV. In cells four times as large, relaxed again in r²SCAN at the lower cutoff and with no new search, 55 formation energies moved by 0.13 eV, and 39 levels by 0.12 (root mean squares; both about 9% of that gap). Those of charged added O, of two holes and of two trapped electrons moved by up to 0.5. At the same structures, 16 r²SCAN levels differed in VASP by 0.04 eV, and 47 formation energies by 0.08 (root mean squares; 3 and 6% of that gap). From each method's conduction edge, 27 two-electron levels of added O, and of N, F or Cl in an O's place, lay on average 0.60 eV higher in r²SCAN than in the RPA with G₀W₀'s edge, and 0.42 higher in HSE06 (20 and 14% of G₀W₀'s gap). DD-PBE0's and HISS's differed from the RPA's by 2 and 4% of it (root mean squares).", "lab_check": "No energy or level of this defect in an amorphous film was compared with a measurement, so those and their trends with composition are unchecked. In crystals, the enthalpies of making ZnF₂ and GaF₃ from their metals' oxides and F₂, with O₂ given off, were compared with measured ones, at 298 K and with r²SCAN's harmonic modes. HSE06's were 2.5% off (0.05 eV for each F; a root mean square), within our bar of 0.2 eV, r²SCAN's and DD-PBE0's 3%, and HISS's 6%. In crystalline In₂O₃ and ZnO, r²SCAN's search found no form that traps further electrons. That agrees with measured films of In₂O₃ and (Mg,Zn)O, in which F is a shallow donor, though most of their F gives no carrier. HSE06's gap of amorphous InGaZnO₄ is 21% under measured ones, and DD-PBE0's and HISS's are 8 to 9% over.", "cell": {"atoms": "In24 Ga24 Zn24 O96", "side_Å": 12.8, "film's_density_g/cm³": 5.88}, "site": "cell 8, site 156 (In3Zn), an O that was chosen at random, apart from its cell's others", "that_O_in_the_perfect_film": {"its_metals_(and_how_many_O_each_has)": "Zn at 1.97 Å (4 O), In at 2.10 Å (6 O), In at 2.27 Å (5 O), In at 2.45 Å (6 O)", "Bader_charge_e": -1.29, "electron's_potential_energy_over_the_mean_at_O_eV": 0.24, "atoms_within_3.5_Å_of_it_xyz": "O 0.00 0.00 0.00; Zn 0.68 1.61 0.91; In 0.95 -1.87 -0.04; In 0.08 0.57 -2.19; In -1.80 -0.65 1.53; O -1.27 -2.51 0.36; O 1.33 -1.18 -2.24; O -2.90 0.17 -0.22; O -0.51 0.39 2.94; O -0.79 2.40 -1.65; O -1.00 2.58 1.28; O 2.19 0.83 2.10; O 2.02 1.39 -1.99; O 1.41 -1.92 2.07; Ga 1.17 -0.38 3.09; In -2.42 2.33 -0.33; Ga 3.02 -0.22 -1.71"}, "cell's_gap_eV": {"r²SCAN": 1.43, "HSE06": 2.55, "DD-PBE0": 3.5, "HISS": 3.5, "HSE06, relaxed": 2.6}, "calculated_static_permittivity_in_the_correction": 12.8, "charges": [{"charge": "+1", "starting_structures": "23", "it_is": "a fluoride ion", "its_anions": [{"atom": "F", "its_metals_(and_how_many_O_each_has)": "Zn at 2.03 Å (3 O), In at 2.12 Å (5 O)", "Bader_charge_e": -0.8}], "from_the_chosen_site_Å": 0.17, "film's_change": {"furthest_move": "In by 0.76 Å", "move_over_0.5_Å": "1 In", "bonds_made": "2 In–O"}, "atoms_within_3.5_Å_xyz": "F 0.00 0.00 0.00; Zn 0.64 1.71 0.88; In 0.83 -1.95 -0.20; In -2.07 -0.73 1.51; O 1.15 -1.16 -2.32; O -1.36 -2.49 0.26; O -0.69 0.34 2.78; O -2.94 0.09 -0.33; O 2.04 0.79 2.00; O -1.08 2.56 1.14; O 1.25 -1.96 1.93; O -0.88 2.22 -1.86; In 0.10 0.69 -3.02; Ga 0.99 -0.43 2.96; O 1.93 1.37 -2.20; In -2.46 2.24 -0.48; Ga 2.86 -0.25 -1.80; O 3.03 -1.65 -0.49", "its_own_atoms'_wavenumbers_cm⁻¹": [408, 238, 169], "formation_energy_eV": {"r²SCAN": -1.55, "HSE06": -1.29, "DD-PBE0": -0.9, "HISS": -0.91, "HSE06, relaxed": -1.25}, "of_which_the_images'_correction_in_r²SCAN_eV": 0.11, "to_add_for_a_free_energy_eV": {"against": "1 bar of F₂ and 0.2 bar of O₂"}}, {"charge": "−1", "starting_structures": "47, of which 37 shared their charge with a band, or had no bond to hold it", "it_is": "a fluoride ion, with two electrons trapped near it", "its_anions": [{"atom": "F", "its_metals_(and_how_many_O_each_has)": "Zn at 2.10 Å (2 O), In at 2.13 Å (5 O), In at 2.53 Å (5 O)", "Bader_charge_e": -0.8}], "trapped_electrons": {"of_the_highest_filled_level": "Ga with 3 O has 22% (and gains 0.73 e), Zn with 2 O has 21% (and gains 0.42 e)", "closest_of_those_metals": "Ga–Zn at 2.41 Å, against 3.04 in the perfect film"}, "from_the_chosen_site_Å": 0.19, "film's_change": {"furthest_move": "O by 2.86 Å", "move_over_0.5_Å": "4 O, 1 In and 1 Zn", "bonds_broken": "1 In–O, 1 Ga–O and 2 Zn–O", "bonds_made": "6 In–O and 3 Ga–O"}, "atoms_within_3.5_Å_xyz": "F 0.00 0.00 0.00; Zn 0.95 1.84 0.35; In 0.88 -1.92 -0.29; In -2.00 -0.70 1.39; O -1.25 -2.48 0.15; O -0.71 0.37 2.74; O -2.82 0.13 -0.45; O 1.99 0.92 1.88; O 1.22 -1.11 -2.41; O 1.23 -1.90 1.86; O -0.73 2.72 0.91; O -0.76 2.12 -1.99; Ga 1.02 -0.32 2.83; In -2.28 2.25 -0.58; In 0.21 0.68 -3.23; O 3.02 -1.58 -0.57", "its_own_atoms'_wavenumbers_cm⁻¹": [379, 238, 189], "trapped_electrons'_Kohn–Sham_level_from_the_conduction_edge_eV": {"r²SCAN": -0.56, "HSE06": -1.18, "DD-PBE0": -2.04, "HISS": -1.77, "HSE06, relaxed": -1.21}, "formation_energy_eV": {"r²SCAN": -0.26, "HSE06": -0.3, "DD-PBE0": -0.67, "HISS": -0.45, "HSE06, relaxed": -0.31}, "of_which_the_images'_correction_in_r²SCAN_eV": 0.06, "to_add_for_a_free_energy_eV": {"against": "1 bar of F₂ and 0.2 bar of O₂"}}], "between_the_charges'_forms_in_r²SCAN_Å": {"+1 and −1": 0.1}, "levels_from_the_conduction_edge_eV": {"(+1/−1)": {"r²SCAN": 0.65, "HSE06": 0.5, "DD-PBE0": 0.11, "HISS": 0.23, "HSE06, relaxed": 0.47}}, "stablest_of_these_charges_at_the_conduction_edge,_before_any_hop": {"r²SCAN": "+1", "HSE06": "+1", "DD-PBE0": "+1", "HISS": "+1", "HSE06, relaxed": "+1"}, "those_methods_agree_on_it": true, "formation_energy_of_this_site's_bare_vacancy,_before_any_settling_elsewhere,_by_charge_eV": {"+2": {"r²SCAN": 3.08, "HSE06": 3.3, "DD-PBE0": 4.15, "HISS": 4.41, "HSE06, relaxed": 3.37}, "0": {"r²SCAN": 3.53, "HSE06": 3.35, "DD-PBE0": 3.44, "HISS": 3.92, "HSE06, relaxed": 3.35}}, "energy_of_filling_it_from_½F₂,_with_electrons_at_the_conduction_edge_eV": {"from charge 0 to +1": {"r²SCAN": -5.08, "HSE06": -4.65, "DD-PBE0": -4.34, "HISS": -4.83, "HSE06, relaxed": -4.6}, "from charge +2 to +1": {"r²SCAN": -4.64, "HSE06": -4.6, "DD-PBE0": -5.05, "HISS": -5.32, "HSE06, relaxed": -4.62}}, "if_it_parts_into_that_vacancy_and_a_distant_ion": {"added_ions_compared_in_this_cell": 2, "formation_energy_of_the_lowest_at_−1_eV": {"r²SCAN": -3.12, "HSE06": -3.13, "DD-PBE0": -3.6, "HISS": -3.92, "HSE06, relaxed": -3.15}, "its_sum_with_the_neutral_vacancy's_eV": {"r²SCAN": 0.41, "HSE06": 0.23, "DD-PBE0": -0.16, "HISS": 0.0, "HSE06, relaxed": 0.2}, "that_sum_over_the_searched_form_at_−1_eV": {"r²SCAN": 0.67, "HSE06": 0.52, "DD-PBE0": 0.51, "HISS": 0.45, "HSE06, relaxed": 0.51}, "level_(+1/−1)_with_that_sum,_from_the_conduction_edge_eV": {"r²SCAN": 0.98, "HSE06": 0.76, "DD-PBE0": 0.37, "HISS": 0.45, "HSE06, relaxed": 0.73}}, "notes": ["At charge −1, the film doesn't go back once the defect is undone, but in r²SCAN stays 0.68 eV over where it began.", "In r²SCAN, HSE06, DD-PBE0, HISS and relaxed HSE06 it's a shallow donor here, unless the ion can leave its site behind, and this form at −1 is at most metastable."], "note_on_the_runs": "A run of rough relaxations has up to four, with the time of all and the steps of the longest.", "run_times": ["rough r²SCAN relaxations of a search, in our DFT code, 29 runs (168 atoms): 88 to 2,188 s each on 4 vCPUs (AMD EPYC, Intel Xeon).", "relaxations with a learned potential, and not DFT (168 atoms): 8 s on one shared H100.", "r²SCAN relaxation and single point, in our DFT code, 5 runs (168 atoms): 213 to 756 s each on 8 vCPUs (AMD EPYC, Intel Xeon).", "single points in HSE06, DD-PBE0, HISS, with the search for lower states, in our DFT code, 2 runs (168 atoms): 48 to 56 s each on one H100.", "HSE06 relaxation and single point, in our DFT code, 2 runs (168 atoms): 26 to 27 s each on one H100.", "r²SCAN force constants by finite differences, in our DFT code, 3 runs (168 atoms): 192 to 280 s each on 8 vCPUs (AMD EPYC).", "the molecule F₂ in each method, with its modes, in our DFT code (2 atoms): 213 s on 8 vCPUs (Intel Xeon).", "the molecule O₂ in each method, in our DFT code (2 atoms): 256 s on 8 vCPUs (AMD EPYC).", "rough r²SCAN relaxations of a search, in our DFT code (168 atoms): 69 s on 8 vCPUs (AMD EPYC).", "single points in HSE06, DD-PBE0, HISS, with the search for lower states, in our DFT code (168 atoms): 41 s on one H200.", "HSE06 relaxation and single point, in our DFT code (168 atoms): 24 s on one H200.", "single points in r²SCAN, HSE06, DD-PBE0, HISS, with the search for lower states, in our DFT code (168 atoms): 112 s on one H200.", "single points in HSE06, with the search for lower states, in our DFT code (168 atoms): 37 s on one H200."]}